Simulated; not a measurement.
{"property": "adsorption energy", "adsorbate": "MoF6", "adsorbate_name": "molybdenum hexafluoride", "adsorbate_formula": "F6Mo", "surface": "bare θ-TaN(0001), ending in Ta", "series": ["Adsorption of compounds of Mo on bare θ-TaN(0001), ending in Ta, changing the ligands", "Adsorption of the compounds MF6 on bare θ-TaN(0001), ending in Ta, changing the central atom M"], "definition": "The energy of the slab with one adsorbate, less those of the relaxed clean slab and the free adsorbate, so that a negative one means binding. It has no zero-point, thermal or spin–orbit term.", "method": "Plane-wave PAW DFT, with a dipole correction and Gaussian smearing of 0.2 eV, extrapolated to none. r²SCAN+rVV10 relaxed the slabs at a cutoff of 570 eV with a shifted 2×2 mesh, and their energies are single points with a shifted 3×3 mesh. rev-vdW-DF2 and vdW-DF2 each relaxed the lowest structure and its references again, with no search of its own (so a looser form may be lower in it) and with the slab scaled to its own lattice, at 510 eV (570 for vdW-DF2). The free adsorbate is in a box, at Γ with 0.01 eV of smearing. The DFT code's cutoffs are the middle of a smooth edge, and its single points have its search for lower electronic states. Its runs with the adsorbate are spin-polarised, with a free moment.", "slab": "The slab was cut from the bulk crystal, with 7 atomic layers, and Ta outermost on both sides. The lowest 3 are held at the bulk's places. Its cell has 48 Ta and 36 N, and one adsorbate on one side, which is 1.12 per nm².", "search": "The learned potential PET-MAD with D3 and another learned potential proposed poses from 240 starts and 48 further moves. DFT took a few steps in 12 trials, and went on to relax 4. The search was for the whole molecule, and didn't look for its reactions, whose products may lie much lower. Starts were put in contact, so a barrier may lie between the gas and a structure here.", "known_errors": "Against 5 measured energies of small molecules on RuO₂, IrO₂ and TiN, r²SCAN+rVV10 failed our check. It missed them by 0.47 eV on average (41% of their mean), mostly binding too strongly. The other methods' errors in the energies were 31% in rev-vdW-DF2, 17% in vdW-DF2 and 36% in RPBE. None of those adsorbates had F or Mo. Against the RPA on its own structures, on Cu, Ru, Mo and TiN, r²SCAN+rVV10 bound molecules more strongly by 0.42 eV on average (44%, in 38 cases), and atoms and radicals by 0.45 eV (12%, in 17). rev-vdW-DF2 did so by 21% and 13%. In 70 random cases, two searches that were at least as thorough as this one differed by over 0.05 eV in five (by up to 1.2 eV, or about 50%), and in a sixth only one of them found a minimum with the molecule whole. So a lower structure is missed in a few per cent or more. In 25 cases, 1.3 to 2 times the area moved the energy by 0.02 eV on average (1%), and 0.19 at most. On ten metallic faces two more held layers moved CO's and O's energies by 0.06 eV on average (2%), and by 0.13 at most.", "notes": ["θ-TaN has the structure of WC, and isn't the usual hexagonal phase, ε. Barrier films are mostly cubic or amorphous.", "The energies here count from a higher, metastable form."], "doubts": ["Some of these results are doubtful; see the notes after them."], "adsorption_energy_eV": {"r²SCAN+rVV10": -4.23, "rev-vdW-DF2": -3.55, "vdW-DF2": -3.71}, "agreement": "The 3 functionals agree on the sign. They span 0.68 eV, or 16% of r²SCAN+rVV10's value.", "lower_product_from_another_start": {"about": "So in r²SCAN+rVV10 the whole adsorbate is at best metastable. The barrier to this wasn't calculated and may be high, and other products may lie lower.", "spin": "Unlike the main structure, this one was calculated without spin, and wasn't tested for a magnetic state.", "binding": "It is split into F4Mo (bonded to the surface's Ta) and 2 × F (bonded to the surface's Ta). Within the adsorbate 2 Mo–F bonds opened.", "energy_from_the_same_zero_eV": {"r²SCAN+rVV10": -7.39, "rev-vdW-DF2": -6.41, "vdW-DF2": -6.4}}, "in_r²SCAN+rVV10": {"geometry": {"about": "A bond here is a distance within 0.4 Å of the sum of two covalent radii, or 0.3 Å with H.", "binding": "3 of its F are each bonded to 1 Ta of the surface.", "bonds_to_the_surface": {"adsorbate F (which had bonds to 1 Mo) to surface Ta (which had 3 N among its neighbours)": {"ang": [1.97, 1.97, 1.97], "bond_index_ICOBI": [0.56, 0.56, 0.56]}}, "height_of_its_lowest_F_over_the_outermost_Ta_ang": 2.03, "its_most_changed_bonds_free_and_adsorbed_ang": {"Mo–F": [[1.829, 2.193], [1.829, 2.192], [1.829, 2.191], [1.829, 1.853]]}, "largest_move_in_the_slab_but_for_H_ang": {"Ta": 0.12}, "shortest_distance_to_its_periodic_images_ang": 6.65}, "parts_of_the_energy_eV": {"straining_the_slab": 0.39, "straining_the_adsorbate": 5.33, "joining_the_two_in_those_shapes": -9.95}, "rVV10's_term_within_the_whole_eV": -0.46, "bader_charges_e": {"net_on_the_adsorbate's_atoms": -1.88, "at_its_closest_bonds_before_and_after": {"adsorbate F (which had bonds to 1 Mo)": [-0.54, -0.72], "surface Ta (which had 3 N among its neighbours)": [0.79, 1.18]}}, "dipole_of_the_free_adsorbate_debye": 0.0, "work_function_clean_and_covered_eV": [5.23, 6.35], "d_band_centre_of_the_clean_site_from_the_fermi_level_eV": {"Ta": 1.42}, "moments_muB": {"free_adsorbate": 0.0, "clean_slab": 0.0, "slab_with_the_adsorbate": 3.69, "of_which_on_the_adsorbate_by_hirshfeld": 1.35, "largest_on_an_atom_of_the_slab": {"Ta": 0.11}}, "other_relaxed_structures": [{"binding": "3 of its F are each bonded to 1 Ta of the surface; 1 of its F is bonded to 2 Ta of the surface.", "closest_bonds": ["adsorbate F (which had bonds to 1 Mo) to surface Ta (which had 3 N among its neighbours), 2.00 Å", "adsorbate F (which had bonds to 1 Mo) to surface Ta (which had 3 N among its neighbours), 2.08 Å"], "spin": "Unlike the main structure, this one was calculated without spin, and wasn't tested for a magnetic state.", "energy_from_the_same_zero_eV": -4.0}], "structure": {"about": "In Å, from the slab's nearest atom, with z along the outward normal.", "cell_ang": [[10.15, 0.0, 0.0], [-5.075, 8.79, 0.0], [0.0, 0.0, 30.0]], "adsorbate": ["Mo 0.88 1.52 2.56", "F -0.17 -0.30 1.94", "F 1.67 2.89 3.53", "F 1.68 0.14 3.52", "F -0.70 1.52 3.53", "F 2.98 1.52 1.94", "F -0.17 3.34 1.94"], "nearest_atoms_of_the_slab": ["Ta 0.00 0.00 0.00", "Ta 0.00 3.03 0.00", "Ta 2.62 1.51 0.00", "Ta 5.14 2.99 -0.12", "Ta 5.14 0.04 -0.12", "Ta 0.02 5.95 -0.12", "Ta -2.54 -1.44 -0.12", "Ta 0.02 -2.92 -0.12", "Ta -2.54 4.47 -0.12", "Ta 2.58 4.48 -0.13", "Ta -2.55 1.51 -0.13", "Ta 2.59 -1.45 -0.13", "N 3.42 2.98 -1.57", "N 0.87 4.45 -1.57", "N 3.42 0.05 -1.57", "N -1.66 0.05 -1.57", "N 0.87 -1.42 -1.57", "N -1.66 2.99 -1.57"]}}, "as_the_other_functionals_relaxed_it": {"rev-vdW-DF2": {"lattice_longer_by_percent": 0.3, "bond_from_its_F_to_Ta_ang": 1.99}, "vdW-DF2": {"lattice_longer_by_percent": 2.7, "bond_from_its_F_to_Ta_ang": 2.02}}, "orbital_levels_from_the_vacuum_eV": {"about": "An empty level within 1.2 eV of the vacuum is left out.", "r²SCAN+rVV10": {"free_adsorbate": {"highest_filled": -11.13, "lowest_empty": -6.26}}}, "notes_on_the_results": {"doubts": ["It counts as whole, but has 3 Mo–F bonds stretched by over 18%, and so has gone part of the way to a reaction."]}, "runs_below": "They are those on the slab with its adsorbate, and any that ran out of memory. The references' had like inputs, and are left out with their warnings. The first steps were stopped after six on purpose, which the DFT code can call a failure.", "run_times": ["relaxations with a learned potential, and not DFT (91 atoms): 24 s on one shared H100.", "search for poses with the learned potential PET-MAD-S 1.6.0 and D3 (91 atoms): 471 s on 16 vCPUs (Intel Xeon).", "r²SCAN+rVV10 first steps from several poses in the DFT code, 4 runs (91 atoms): 569 to 2,262 s each on 8 vCPUs (AMD EPYC, Intel Xeon).", "r²SCAN+rVV10 relaxation, 2 runs (91 atoms): 318 to 380 s each on 8 vCPUs (AMD EPYC, Intel Xeon).", "r²SCAN+rVV10 single point (91 atoms): 7,041 s on 16 vCPUs (Intel Xeon).", "run in the DFT code that needed more memory, 3 runs: 210 to 1,924 s each on 8 vCPUs (AMD EPYC, Intel Xeon).", "r²SCAN+rVV10 relaxation (91 atoms): 557 s on 16 vCPUs (AMD EPYC).", "run in the DFT code that needed more memory, 2 runs: 4,452 to 5,475 s each on 16 vCPUs (AMD EPYC, Intel Xeon).", "r²SCAN+rVV10 single point (91 atoms): 2,744 s on 32 vCPUs (Intel Xeon).", "r²SCAN+rVV10 single point, 2 runs (91 atoms): 736 to 1,969 s each on 8 vCPUs (AMD EPYC, Intel Xeon).", "rev-vdW-DF2 relaxation, 2 runs (91 atoms): 230 to 742 s each on 8 vCPUs (AMD EPYC, Intel Xeon).", "rev-vdW-DF2 single point (91 atoms): 1,251 s on 16 vCPUs (Intel Xeon).", "vdW-DF2 relaxation (91 atoms): 290 s on 16 vCPUs (AMD EPYC).", "vdW-DF2 single point (91 atoms): 535 s on 16 vCPUs (AMD EPYC).", "rev-vdW-DF2 single point (91 atoms): 248 s on 8 vCPUs (Intel Xeon).", "vdW-DF2 relaxation (91 atoms): 397 s on 8 vCPUs (AMD EPYC).", "vdW-DF2 single point (91 atoms): 638 s on 8 vCPUs (Intel Xeon)."]}